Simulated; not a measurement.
{"formula": "RbAgCu2Br4", "space_group": "I222", "property": "Bader charges", "method": {"name": "r²SCAN+rVV10, with Bader's analysis of the density", "program": "our DFT code", "known_error": "In our tests on over 100 crystals, our DFT code's and VASP's mean charges of an element differed by 0.01 e in the median, and by about 0.3 e at most, in perchlorates, where our DFT code's match a calculation with all the electrons."}, "notes": ["A Bader charge is not an oxidation state: in a salt it's usually smaller, and in an alloy it also counts how the atoms share the space.", "Our own script averages the atoms' charges, and gives any maximum of the density on a bond between two like atoms of a non-metal or metalloid to those atoms.", "The remaining notes are on the crystal's structure and ground state.", "r²SCAN binds monovalent Cu in halides too weakly against divalent Cu and the metal, by 0.3 to 0.5 eV for each Cu atom in our tests against measurement. So it makes the real CuCl, CuBr and CuI unstable, and halides with less Cu too stable.", "r²SCAN+rVV10 puts Cu's and Ag's filled d levels too high, so such a compound's gap is typically 1 to 2 eV too narrow, and can close."], "structure": {"cell": {"a": 6.954, "b": 8.008, "c": 8.215}, "sites": [["Rb", "2a", 0, 0, 0], ["Ag", "2c", 0, 0, 0.5], ["Cu", "4j", 0, 0.5, 0.1548], ["Br", "8k", 0.2496, 0.3193, 0.8178]], "relaxed_in": "r²SCAN+rVV10", "starting_structure": "a calculated one from the Alexandria database"}, "values": {"mean_charges_e": {"Rb": 0.84, "Ag": 0.48, "Cu": 0.45, "Br": -0.56}, "mean_basin_volumes_Å3": {"Rb": 26.8, "Ag": 22.8, "Cu": 17.7, "Br": 34.4}}, "ground_state": {"method": "r²SCAN+rVV10", "program": "our DFT code", "energy_above_hull_meV_per_atom": 45, "magnetic_order": "none"}, "notes_on_the_results": {"notes": ["The basins leave out 3% of the cell, where the density is under 0.001 electrons per bohr³."]}, "run_times": {"this_property": ["Our DFT code, r²SCAN+rVV10 single point with Bader charges (8 atoms, 192 k-points): 43 s on 4 vCPUs (Intel Xeon)."]}}